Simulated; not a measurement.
{"material": "amorphous SiO₂/largely crystalline HfO₂ with an oxide layer of 50% Ba and 50% V", "family": "dipole layers between amorphous silica and largely crystalline hafnia", "design": {"dopant": "Ba", "codopant": "V", "share": 50}, "added_cations_1e14_per_cm2": {"Ba": 3.63, "V": 3.63}, "method": "Learned potentials made this structure. NEP89 quenched the two films, and PET-MAD relaxed them, and then, with every mass set to 25 u, melted the middle of the stack at 5000 K, held it at 3200 K for 4.5 ps, cooled it to 1400 K in 9 ps and then to 100 K, and relaxed it. r²SCAN at 500 eV (PAW, Γ point, dipole correction) then relaxed it for up to 12 steps, towards 0.12 eV/Å. Atoms tagged 0 stayed where the potentials put them, and those tagged 2 moved as one body. The undoped stacks' and crystalline oxides' values were calculated beforehand in the DFT code, with the same PAW files. A threshold shift is the vacuum step of a blank, which is the same stack with a layer of HfO₂, less this stack's.", "check_against_measurements": "This method missed its check: for six elements, differences between mean shifts were 0.32 V off, where 0.25 was allowed and predicting no change gives 0.44. That supports a large change's direction, and not its size. The other quantities are unchecked. No measured shift was compared for Ba. No measured shift was compared for V.", "limits": "There is no silicon channel, gate metal or fixed charge, and the layer was put at the interface by hand. The potentials have no explicit long-range electrostatics. PET-MAD's energies favour large dipoles more than r²SCAN's do, so it probably exaggerates differences between layers. The slab's free faces can set its gap. The melt's height is fixed by an assumed volume for each oxide, which the added thickness mostly repeats.", "note": "This is one small glass. Its step scatters from glass to glass by 0.6 to 1.2 V, depending on the layer, so only the mean of many is a prediction. A state's shares are as the DFT code divides it among the atoms, and another division would give other shares.", "zero_of_the_shifts": "The blank only adds HfO₂ to HfO₂, which should shift nothing, yet its vacuum step lies 0.26 ± 0.05 V from that of the stack with no layer, for an unknown cause. So the zero of these shifts is unsure by about that much, and those from the blank were mostly more negative than the measured ones.", "threshold_shift_of_all_cells_V": {"mean": -0.621, "standard_error": 0.083, "cells": 127, "mean_from_the_stack_with_no_layer": -0.362}, "r2SCAN": {"vacuum_step_hafnia_less_silica_eV": -0.06, "slab_gap_eV": 1.871, "highest_filled_state_shares": {"O": 0.94, "Si": 0.0, "Hf": 0.05, "Ba": 0.0, "V": 0.0}, "lowest_empty_state_shares": {"O": 0.23, "Si": 0.0, "Hf": 0.04, "Ba": 0.0, "V": 0.73}, "threshold_shift_V": -1.499, "largest_force_left_eV_per_angstrom": 0.049, "dopants": {"Ba": {"effective_coordination_number": 6.28, "oxygen_bond_angstrom": 2.785, "share_of_its_oxygens_on_Si": 0.27, "share_of_its_oxygens_on_Hf": 0.69}, "V": {"effective_coordination_number": 3.96, "oxygen_bond_angstrom": 1.72, "share_of_its_oxygens_on_Si": 0.06, "share_of_its_oxygens_on_Hf": 0.76}}, "Si_O_Si_bridges": 46, "oxygens_on_one_Si": 4, "O_O_bonds": 0}, "structure_from_the_learned_potentials": {"cell_angstrom": [10.5, 10.5, 30.0], "elements": "O O Si O O O O Si Si O O Si O O O Si O O Si Si Si O O Si O O O Si O O Si Si O O O O O Si Si O O O Si Si O O Si O O Si O O O O O O O O O Si O Si Si O O O O Si Si O O Si O Hf O Hf O Hf Hf O O Hf Hf O O O O Hf O O O O O O O Hf O Hf O Hf O Hf O O Hf O O Hf O O O Hf O Hf O O O O O Hf O O O Hf O O O O Hf Hf O Hf Hf Hf O O O Hf O O O O O Hf O O Ba O O O O Ba Ba Ba O O O V O O O O V V O V", "tags": "0111010001010011100100100000110011000100101011101110101000011010111101111122111211212222112221121111121221112222222211111211121212211212222112221111111111111111111111", "positions_angstrom": [[2.293, 9.936, 7.344], [7.73, 0.512, 10.211], [5.232, 7.252, 12.313], [3.133, 4.733, 11.252], [10.026, 10.475, 7.55], [9.597, 6.971, 12.33], [7.614, 9.796, 6.241], [3.198, 8.731, 6.75], [0.568, 2.601, 8.818], [3.931, 1.652, 12.733], [9.346, 1.275, 5.453], [3.73, 1.224, 11.174], [1.461, 1.271, 8.825], [9.196, 4.045, 5.584], [6.087, 3.08, 12.783], [6.447, 5.916, 9.935], [6.826, 7.162, 12.813], [6.15, 9.936, 8.397], [1.002, 10.329, 8.244], [7.237, 3.702, 11.856], [3.392, 6.002, 7.626], [3.493, 7.612, 7.903], [8.083, 4.892, 12.589], [0.441, 7.893, 5.95], [5.853, 1.203, 6.435], [0.282, 7.858, 7.592], [1.754, 5.787, 7.693], [6.083, 5.442, 6.892], [7.859, 6.55, 10.468], [5.027, 0.393, 10.646], [0.398, 6.431, 8.402], [9.341, 2.633, 6.374], [6.577, 4.346, 10.493], [3.598, 2.478, 10.163], [2.081, 8.043, 5.678], [0.166, 2.857, 7.276], [4.703, 9.292, 6.268], [3.049, 3.968, 9.847], [6.062, 10.117, 6.78], [10.09, 9.16, 5.369], [2.407, 4.503, 13.96], [6.029, 2.026, 8.896], [2.89, 5.382, 12.729], [9.2, 10.286, 6.145], [0.845, 9.46, 9.581], [1.466, 3.783, 9.452], [0.925, 10.114, 11.047], [9.614, 5.577, 7.806], [10.142, 0.55, 11.368], [5.237, 2.009, 13.658], [9.688, 2.386, 9.62], [6.267, 6.156, 8.335], [4.31, 6.119, 13.155], [4.55, 5.86, 6.425], [2.358, 0.332, 11.317], [10.116, 6.56, 5.438], [7.469, 5.895, 6.119], [5.995, 3.833, 6.896], [8.076, 2.392, 7.353], [6.227, 0.56, 9.572], [7.872, 9.324, 15.144], [9.087, 5.544, 6.23], [8.958, 1.448, 10.711], [3.85, 4.76, 8.596], [0.868, 8.766, 11.941], [1.692, 6.475, 12.423], [5.273, 6.682, 10.751], [0.526, 7.196, 11.588], [6.465, 2.39, 7.378], [8.344, 2.516, 11.754], [0.47, 6.686, 10.016], [8.092, 6.46, 12.085], [3.44, 1.957, 20.07], [7.725, 1.136, 20.7], [4.677, 0.55, 22.622], [8.169, 1.812, 24.201], [10.193, 2.145, 18.424], [1.446, 5.484, 20.228], [4.602, 0.31, 20.449], [6.415, 2.963, 24.63], [9.826, 6.4, 16.136], [4.788, 1.76, 16.844], [9.915, 4.397, 23.098], [2.061, 10.304, 18.706], [4.676, 5.8, 22.616], [9.922, 0.521, 24.575], [1.165, 0.555, 22.617], [4.671, 7.059, 24.198], [4.758, 5.418, 18.856], [8.622, 3.931, 16.564], [9.924, 8.212, 24.628], [8.172, 8.528, 22.814], [4.674, 8.526, 22.809], [1.346, 1.67, 16.58], [3.636, 0.263, 16.159], [4.67, 1.812, 24.201], [1.245, 3.403, 19.778], [3.751, 9.283, 17.551], [7.007, 6.152, 16.246], [4.802, 3.477, 19.641], [6.1, 2.935, 17.977], [1.166, 1.812, 24.2], [0.67, 0.801, 14.208], [1.166, 3.279, 22.808], [1.168, 7.063, 24.194], [10.016, 9.638, 21.015], [0.15, 8.178, 18.819], [0.791, 7.386, 17.199], [6.425, 0.522, 24.572], [4.668, 3.274, 22.806], [2.918, 5.77, 24.56], [9.922, 9.649, 23.101], [8.164, 5.805, 22.617], [2.917, 4.393, 23.095], [8.166, 3.278, 22.81], [1.16, 5.803, 22.614], [2.718, 7.756, 16.659], [3.24, 4.736, 20.824], [6.494, 9.986, 20.934], [7.843, 5.468, 20.441], [6.6, 7.004, 20.473], [2.919, 8.21, 24.626], [2.999, 9.776, 21.066], [8.082, 2.13, 17.568], [3.466, 2.996, 17.784], [6.419, 5.77, 24.574], [6.239, 4.454, 20.949], [6.419, 8.212, 24.631], [1.217, 9.084, 20.266], [6.424, 9.645, 23.104], [8.177, 0.554, 22.619], [1.915, 1.872, 18.546], [4.556, 6.654, 20.368], [6.417, 4.397, 23.1], [5.914, 0.541, 13.945], [9.916, 2.964, 24.628], [2.919, 0.52, 24.568], [8.17, 7.06, 24.202], [2.918, 2.961, 24.626], [5.955, 1.976, 20.552], [9.922, 4.837, 20.811], [1.171, 8.529, 22.804], [9.915, 5.771, 24.57], [2.922, 9.645, 23.101], [4.891, 2.736, 15.058], [9.249, 1.283, 16.066], [2.781, 9.462, 13.984], [4.888, 0.326, 18.432], [8.252, 3.4, 19.454], [4.586, 8.646, 12.571], [4.566, 8.296, 19.145], [0.18, 3.531, 14.61], [4.348, 5.417, 16.184], [7.305, 8.645, 18.562], [1.31, 5.754, 18.269], [8.404, 6.051, 18.553], [8.064, 0.603, 18.86], [8.43, 5.622, 16.858], [2.369, 7.262, 20.434], [0.517, 9.347, 16.169], [5.471, 8.884, 16.273], [6.706, 0.881, 16.47], [0.279, 0.516, 15.799], [6.466, 10.021, 15.354], [9.728, 1.935, 21.063], [9.971, 3.062, 19.901]]}, "structure_after_r2SCAN": {"cell_angstrom": [10.5, 10.5, 30.0], "elements": "O O Si O O O O Si Si O O Si O O O Si O O Si Si Si O O Si O O O Si O O Si Si O O O O O Si Si O O O Si Si O O Si O O Si O O O O O O O O O Si O Si Si O O O O Si Si O O Si O Hf O Hf O Hf Hf O O Hf Hf O O O O Hf O O O O O O O Hf O Hf O Hf O Hf O O Hf O O Hf O O O Hf O Hf O O O O O Hf O O O Hf O O O O Hf Hf O Hf Hf Hf O O O Hf O O O O O Hf O O Ba O O O O Ba Ba Ba O O O V O O O O V V O V", "tags": "0111010001010011100100100000110011000100101011101110101000011010111101111122111211212222112221121111121221112222222211111211121212211212222112221111111111111111111111", "positions_angstrom": [[2.293, 9.936, 7.344], [7.72, 0.526, 10.217], [5.321, 7.303, 12.252], [3.19, 4.735, 11.234], [10.026, 10.475, 7.55], [9.67, 6.901, 12.344], [7.614, 9.796, 6.241], [3.198, 8.731, 6.75], [0.568, 2.601, 8.818], [3.91, 1.645, 12.686], [9.346, 1.275, 5.453], [3.714, 1.212, 11.134], [1.461, 1.271, 8.825], [9.196, 4.045, 5.584], [6.023, 3.082, 12.489], [6.54, 5.936, 9.907], [6.904, 7.246, 12.766], [6.15, 9.936, 8.397], [1.002, 10.329, 8.244], [7.28, 3.718, 11.748], [3.392, 6.002, 7.626], [3.493, 7.612, 7.903], [8.036, 4.916, 12.549], [0.441, 7.893, 5.95], [5.853, 1.203, 6.435], [0.282, 7.858, 7.592], [1.754, 5.787, 7.693], [6.083, 5.442, 6.892], [7.937, 6.598, 10.44], [5.004, 0.379, 10.608], [0.398, 6.431, 8.402], [9.341, 2.633, 6.374], [6.731, 4.354, 10.34], [3.587, 2.467, 10.124], [2.081, 8.043, 5.678], [0.166, 2.857, 7.276], [4.703, 9.292, 6.268], [3.055, 3.964, 9.84], [6.062, 10.117, 6.78], [10.09, 9.16, 5.369], [2.543, 4.581, 13.953], [6.029, 2.026, 8.896], [2.991, 5.428, 12.695], [9.2, 10.286, 6.145], [0.846, 9.448, 9.567], [1.463, 3.784, 9.463], [0.918, 10.103, 11.036], [9.614, 5.577, 7.806], [10.132, 0.528, 11.339], [5.284, 2.043, 13.488], [9.685, 2.375, 9.602], [6.267, 6.156, 8.335], [4.4, 6.183, 13.097], [4.55, 5.86, 6.425], [2.354, 0.315, 11.27], [10.116, 6.56, 5.438], [7.469, 5.895, 6.119], [5.995, 3.833, 6.896], [8.076, 2.392, 7.353], [6.223, 0.561, 9.572], [8.052, 9.456, 14.86], [9.087, 5.544, 6.23], [8.961, 1.446, 10.708], [3.85, 4.76, 8.596], [0.862, 8.758, 11.924], [1.786, 6.507, 12.377], [5.357, 6.668, 10.724], [0.573, 7.183, 11.582], [6.465, 2.39, 7.378], [8.4, 2.542, 11.748], [0.49, 6.673, 10.01], [8.141, 6.482, 12.064], [3.608, 2.051, 19.806], [7.921, 1.336, 20.455], [4.879, 0.683, 22.346], [8.371, 1.945, 23.924], [10.376, 2.329, 18.12], [1.654, 5.587, 19.93], [4.803, 0.43, 20.201], [6.617, 3.096, 24.353], [10.027, 6.452, 15.879], [4.969, 1.845, 16.637], [10.117, 4.531, 22.822], [2.252, 10.388, 18.44], [4.878, 5.933, 22.34], [10.124, 0.654, 24.299], [1.367, 0.688, 22.341], [4.873, 7.192, 23.922], [4.958, 5.537, 18.612], [8.755, 4.036, 16.329], [10.126, 8.346, 24.352], [8.374, 8.661, 22.538], [4.876, 8.66, 22.533], [1.51, 1.669, 16.322], [3.846, 0.337, 15.912], [4.872, 1.945, 23.925], [1.446, 3.514, 19.52], [3.957, 9.376, 17.332], [7.191, 6.259, 15.918], [4.959, 3.597, 19.422], [6.266, 3.056, 17.726], [1.368, 1.946, 23.923], [0.784, 0.796, 13.971], [1.368, 3.412, 22.532], [1.37, 7.196, 23.918], [10.223, 9.722, 20.734], [0.409, 8.156, 18.606], [0.999, 7.435, 16.939], [6.627, 0.655, 24.296], [4.87, 3.407, 22.53], [3.12, 5.903, 24.284], [10.124, 9.783, 22.825], [8.366, 5.938, 22.341], [3.119, 4.526, 22.819], [8.368, 3.412, 22.534], [1.362, 5.936, 22.338], [2.909, 7.879, 16.396], [3.443, 4.838, 20.556], [6.705, 10.15, 20.669], [8.03, 5.599, 20.182], [6.81, 7.133, 20.235], [3.121, 8.343, 24.35], [3.205, 9.88, 20.794], [8.238, 2.249, 17.33], [3.611, 3.08, 17.521], [6.621, 5.903, 24.298], [6.42, 4.598, 20.674], [6.621, 8.345, 24.355], [1.432, 9.165, 20.023], [6.626, 9.778, 22.827], [8.379, 0.688, 22.343], [2.082, 1.958, 18.296], [4.762, 6.761, 20.137], [6.619, 4.53, 22.824], [6.048, 0.622, 13.724], [10.118, 3.097, 24.352], [3.121, 0.654, 24.292], [8.372, 7.193, 23.926], [3.12, 3.095, 24.35], [6.122, 2.119, 20.298], [10.124, 4.966, 20.515], [1.373, 8.663, 22.528], [10.117, 5.904, 24.294], [3.124, 9.779, 22.825], [5.045, 2.833, 14.863], [9.4, 1.392, 15.826], [2.864, 9.454, 13.899], [5.094, 0.425, 18.185], [8.416, 3.478, 19.255], [4.672, 8.702, 12.446], [4.782, 8.417, 18.926], [0.314, 3.595, 14.593], [4.502, 5.477, 16.017], [7.49, 8.803, 18.383], [1.585, 5.796, 17.952], [8.553, 6.163, 18.273], [8.264, 0.751, 18.634], [8.584, 5.738, 16.584], [2.603, 7.341, 20.176], [0.628, 9.385, 15.957], [5.704, 8.975, 16.096], [6.89, 0.982, 16.226], [0.398, 0.551, 15.565], [6.636, 10.116, 15.125], [9.968, 2.033, 20.766], [10.169, 3.197, 19.634]]}, "run_times": ["melt and quench of 2 cells with the learned potential PET-MAD, 64 runs (166 atoms): 2,913 to 5,235 s each on 4 vCPUs (AMD EPYC, Intel Xeon).", "r²SCAN relaxation, 128 runs (166 atoms): 122 to 1,188 s each on 16 vCPUs (AMD EPYC, Intel Xeon).", "HSE06 single point, 4 runs (166 atoms): 581 to 1,053 s each on 16 vCPUs (AMD EPYC)."]}